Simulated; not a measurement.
{"formula": "Tm5Ru2O12", "space_group": "C2/m", "property": "effective masses", "method": {"name": "r²SCAN without spin–orbit coupling or phonons, as the bare bands' conductivity masses, averaged over each edge's carriers at 300 K", "program": "Our DFT code and BoltzTraP2 26.3.1"}, "notes": ["A carrier's mass is the harmonic mean over directions.", "The distance to the next band is the least at one k-point, among the states within 0.1 eV of the edge.", "The masses are averaged over magnetic domains.", "Real 4f levels, which are left out, can lie within the gap, and then take the place of a band edge.", "The moments are held in their order, which a real crystal may have lost at 300 K. Another order, even of nearly the same energy, can halve or double a heavy mass.", "Values are capped at 50 mₑ. A heavier mass is only rough, and the interpolation's noise can make it far too light.", "The remaining notes are on the crystal's structure and ground state.", "Tm is calculated as trivalent, with its 4f electrons held in the core, so their moment and levels are left out. Its PAW file is pslibrary's, regenerated with an added f projector that was set by agreement with VASP.", "Tm's empty 4f level may really lie below the conduction band, and narrow the gap.", "r²SCAN can choose the wrong magnetic order, or give one to a crystal that really has none."], "caution": "Some of these results are doubtful; see the notes after them.", "structure": {"cell": {"a": 12.103, "b": 5.706, "c": 7.206, "beta": 107.53}, "sites": [["Tm", "2a", 0, 0, 0], ["Tm", "4i", 0.3019, 0, 0.1389], ["Tm", "4i", 0.3106, 0, 0.6735], ["Ru", "4h", 0, 0.2363, 0.5], ["O", "4i", 0.0008, 0, 0.3035], ["O", "4i", 0.4995, 0, 0.3118], ["O", "8j", 0.1532, 0.251, 0.0734], ["O", "8j", 0.166, 0.2598, 0.5849]], "relaxed_in": "r²SCAN", "starting_structure": "a calculated one from the Alexandria database"}, "values": {"electron_mass_mₑ": 6.8, "electron_masses_by_direction_mₑ": {"at 5° from a": 3.3, "along b": 14, "at 5° from the normal to the ab plane": 16}, "electron_density_of_states_mass_mₑ": 7.2, "effective_density_of_conduction_states_at_300_K_per_cm3": 4.8e+20, "distance_to_the_next_conduction_band_of_its_spin_eV": 0.04, "hole_mass_mₑ": 20, "hole_masses_by_direction_mₑ": {"along c": 12, "along b": 16, "normal to the bc plane": "over 50"}, "hole_density_of_states_mass_mₑ": 12, "effective_density_of_valence_states_at_300_K_per_cm3": 1e+21, "distance_to_the_next_valence_band_of_its_spin_eV": 0.0}, "ground_state": {"method": "r²SCAN", "program": "our DFT code", "energy_above_hull_meV_per_atom": 0, "magnetic_order_without_4f_moments": "antiferromagnetic"}, "notes_on_the_results": {"notes": ["Holes: 11.8 mₑ along c, 15.9 along b and 210 normal to the bc plane, with a harmonic mean of 19.7. Their density-of-states mass, with all bands and valleys, is 11.8 mₑ. At the edge's own wavevector, the next band of its spin lies 0.20 eV lower. Among the states within 0.1 eV of the edge, that vertical distance falls to zero.", "HSE06 puts a band edge in another valley, so the masses may differ from these.", "The gap of these bands, 1.25 eV, is well under HSE06's, 2.35, so their edges may be other states than the real ones, or have other shapes.", "The magnetic cell is twice as large as the crystal's primitive cell. That folds the bands, so the next band can be the same one, brought from another wavevector.", "The remaining notes are on the crystal's structure and ground state.", "Without a U, the gap in r²SCAN of a compound with moments on an open d shell can be several times too narrow.", "The ground state leaves out spin–orbit coupling, which is strong on Ru, and can change or remove the moments, and with them the order and any gap."], "on_the_method": {"known_error": "We have no test on magnets or on bands as narrow as its electrons' and holes', whose masses depend strongly on the functional, and whose real carriers often hop as small polarons."}}, "run_times": {"this_property": ["Our DFT code, r²SCAN single point with band energies, 5 runs (38 atoms, 90 k-points, spin-polarised): from 2.2 min (bands at 55 k-points) to 8.7 min (bands at 320 k-points) on 16 vCPUs (Intel Xeon), summing to 22 min.", "BoltzTraP2, band interpolation and Boltzmann transport (38 atoms, 20 bands, 373 irreducible k-points): 10 s on 4 vCPUs (AMD EPYC).", "Together these used 5.9 vCPU-hours."]}}